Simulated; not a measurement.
{"formula": "NaZr2(AsO4)3", "space_group": "R-3c", "property": "elastic stiffness", "method": {"name": "r²SCAN, from the stresses under strains of about 1% with the atoms relaxed, at 0 K", "program": "dft", "known_error": "In our tests of r²SCAN on semiconductors and insulators without moments, the bulk modulus was typically 6% from the measured one (167 crystals), and the shear modulus 4%, mostly too high (57)."}, "notes": ["The constants are the independent ones, in Voigt's notation, with x along a and y in the plane of a and b.", "The first three moduli are a polycrystal's, as Hill's means of Reuss's and Voigt's bounds, and they give the sound speeds and the Debye temperature. The hydrostatic bulk modulus is a single crystal's, in the limit of zero pressure. The minimum conductivity is Cahill's estimate of what vibrations alone would carry in the same solid fully disordered, at high temperature, and isn't the crystal's.", "An elastically stable crystal can still have unstable vibrations.", "The remaining notes are on the crystal's structure and ground state.", "The gap in r²SCAN is typically 20 to 30% too narrow, by our tests."], "values": {"bulk_modulus_GPa": 82.6, "shear_modulus_GPa": 41.1, "young_modulus_GPa": 106, "poisson_ratio": 0.29, "elastically_stable": true, "elastic_constants_GPa": {"C11": 162, "C12": 77.6, "C13": 50.3, "C33": 98.3, "C44": 42.9, "C14": -6.2}, "density_g_per_cm3": 3.66, "hydrostatic_bulk_modulus_GPa": 78.7, "bulk_modulus_bounds_GPa": [78.7, 86.5], "shear_modulus_bounds_GPa": [40.3, 41.9], "universal_anisotropy_index": 0.29, "bulk_over_shear_modulus": 2.01, "young_moduli_along_x_y_z_GPa": [115, 115, 77.2], "linear_compressibilities_along_x_y_z_per_TPa": [2.59, 2.59, 7.52], "longitudinal_sound_speed_km_per_s": 6.12, "transverse_sound_speed_km_per_s": 3.35, "mean_sound_speed_km_per_s": 3.74, "debye_temperature_K": 444, "minimum_lattice_thermal_conductivity_W_per_m_K": 1.1}, "structure": {"cell": {"a": 9.212, "c": 23.024}, "sites": [["Na", "6b", 0, 0, 0], ["Zr", "12c", 0, 0, 0.1426], ["As", "18e", 0.2913, 0, 0.25], ["O", "36f", 0.0092, 0.1915, 0.1904], ["O", "36f", 0.0225, 0.1843, 0.917]], "relaxed_in": "r²SCAN", "starting_structure": "a measured one from the Crystallography Open Database"}, "ground_state": {"method": "r²SCAN", "program": "dft", "energy_above_hull_meV_per_atom": 0, "magnetic_order": "none"}, "run_times": {"this_property": ["r²SCAN relaxation in a fixed cell for the elastic constants, 5 runs (36 atoms, 50 k-points): from 19 s (3 steps) to 55 s (6 steps) on 16 vCPUs (AMD EPYC), summing to 3.1 min."]}}